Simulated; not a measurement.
{"material": "amorphous SiO₂/largely crystalline HfO₂ with an oxide layer of 75% Ba and 25% Rb", "family": "dipole layers between amorphous silica and largely crystalline hafnia", "design": {"dopant": "Ba", "codopant": "Rb", "share": 25}, "added_cations_1e14_per_cm2": {"Ba": 5.44, "Rb": 1.81}, "method": "Learned potentials made this structure. NEP89 quenched the two films, and PET-MAD relaxed them, and then, with every mass set to 25 u, melted the middle of the stack at 5000 K, held it at 3200 K for 4.5 ps, cooled it to 1400 K in 9 ps and then to 100 K, and relaxed it. r²SCAN at 500 eV (PAW, Γ point, dipole correction) then relaxed it for up to 12 steps, towards 0.12 eV/Å. Atoms tagged 0 stayed where the potentials put them, and those tagged 2 moved as one body. The undoped stacks' and crystalline oxides' values were calculated beforehand in the DFT code, with the same PAW files. A threshold shift is the vacuum step of a blank, which is the same stack with a layer of HfO₂, less this stack's.", "check_against_measurements": "This method missed its check: for six elements, differences between mean shifts were 0.32 V off, where 0.25 was allowed and predicting no change gives 0.44. That supports a large change's direction, and not its size. The other quantities are unchecked. No measured shift was compared for Ba. No measured shift was compared for Rb.", "limits": "There is no silicon channel, gate metal or fixed charge, and the layer was put at the interface by hand. The potentials have no explicit long-range electrostatics. PET-MAD's energies favour large dipoles more than r²SCAN's do, so it probably exaggerates differences between layers. The slab's free faces can set its gap. The melt's height is fixed by an assumed volume for each oxide, which the added thickness mostly repeats.", "note": "This is one small glass. Its step scatters from glass to glass by 0.6 to 1.2 V, depending on the layer, so only the mean of many is a prediction. A state's shares are as the DFT code divides it among the atoms, and another division would give other shares.", "zero_of_the_shifts": "The blank only adds HfO₂ to HfO₂, which should shift nothing, yet its vacuum step lies 0.26 ± 0.05 V from that of the stack with no layer, for an unknown cause. So the zero of these shifts is unsure by about that much, and those from the blank were mostly more negative than the measured ones.", "threshold_shift_of_all_cells_V": {"mean": -1.419, "standard_error": 0.091, "cells": 123, "mean_from_the_stack_with_no_layer": -1.155}, "r2SCAN": {"vacuum_step_hafnia_less_silica_eV": -0.064, "slab_gap_eV": 3.632, "highest_filled_state_shares": {"O": 0.96, "Si": 0.01, "Hf": 0.02, "Ba": 0.01, "Rb": 0.01}, "lowest_empty_state_shares": {"O": 0.65, "Si": 0.26, "Hf": 0.0, "Ba": 0.08, "Rb": 0.01}, "threshold_shift_V": -1.318, "largest_force_left_eV_per_angstrom": 0.086, "dopants": {"Ba": {"effective_coordination_number": 4.75, "oxygen_bond_angstrom": 2.646, "share_of_its_oxygens_on_Si": 0.62, "share_of_its_oxygens_on_Hf": 0.5}, "Rb": {"effective_coordination_number": 5.32, "oxygen_bond_angstrom": 2.954, "share_of_its_oxygens_on_Si": 0.67, "share_of_its_oxygens_on_Hf": 0.42}}, "Si_O_Si_bridges": 42, "oxygens_on_one_Si": 12, "O_O_bonds": 0}, "structure_from_the_learned_potentials": {"cell_angstrom": [10.5, 10.5, 30.0], "elements": "O O O O O O O O Si O Si O O O Si O Si O O Si O Si O O Si Si Si O O O Si O O O Si O Si O O O Si O O O O O O O O Si Si Si Si O Si O O O O Si O O Si O Si O Si O O O Si Si Hf O O Hf Hf O O O O Hf O O O O O Hf O Hf O O O O Hf O O Hf O Hf O Hf O O O O O O Hf O O O O Hf Hf Hf O Hf O O Hf O O O Hf O Hf O O O Hf Hf O O Hf O Hf O O O Hf O Hf O O O Ba Ba O O Ba O Ba Rb O Rb Ba O Ba", "tags": "001010101101101100101000000111100101010101101000101000101111001110101011212122221212212111121121211212122211222212112122112122122122112111121211111111111111111", "positions_angstrom": [[5.346, 7.885, 5.655], [6.791, 5.822, 6.056], [1.396, 9.803, 10.082], [0.037, 2.566, 6.871], [3.732, 7.716, 15.031], [3.437, 4.273, 8.29], [8.715, 4.995, 12.336], [1.665, 0.792, 5.903], [2.783, 9.169, 10.691], [7.579, 2.772, 11.679], [1.586, 2.216, 6.665], [7.292, 4.917, 10.11], [4.697, 5.333, 15.78], [2.336, 8.826, 7.402], [7.548, 10.078, 9.432], [10.138, 8.145, 11.133], [7.77, 0.373, 6.504], [4.191, 5.452, 6.032], [6.066, 4.862, 12.494], [1.474, 7.513, 7.878], [5.274, 1.636, 12.221], [8.383, 5.905, 6.325], [7.542, 0.557, 8.1], [5.347, 9.317, 7.852], [9.937, 8.491, 6.115], [5.214, 8.133, 8.966], [2.143, 9.734, 6.041], [0.364, 3.422, 12.245], [3.726, 10.278, 11.335], [3.912, 8.252, 9.89], [10.322, 9.762, 10.742], [5.153, 6.782, 8.051], [8.458, 3.424, 8.191], [2.618, 1.908, 12.205], [2.932, 2.97, 9.105], [0.873, 9.95, 15.618], [5.375, 6.476, 6.454], [6.342, 7.21, 14.825], [8.534, 5.994, 7.951], [2.22, 8.016, 11.721], [9.028, 3.075, 6.693], [7.46, 0.624, 13.281], [9.865, 4.728, 9.978], [8.937, 9.77, 6.205], [0.685, 5.915, 11.833], [9.098, 7.178, 5.579], [3.725, 9.862, 5.6], [1.899, 6.135, 7.098], [9.148, 9.867, 9.614], [8.52, 4.809, 9.061], [4.996, 6.93, 15.709], [2.922, 4.879, 6.859], [5.168, 9.394, 6.223], [10.449, 7.977, 7.57], [10.057, 9.11, 16.015], [0.84, 8.941, 5.336], [6.692, 8.591, 9.651], [10.112, 0.142, 12.01], [6.934, 0.402, 10.668], [2.013, 3.408, 11.946], [6.382, 10.398, 5.79], [2.355, 1.893, 8.052], [0.956, 7.241, 10.988], [4.045, 2.097, 9.94], [6.881, 1.335, 11.995], [8.192, 1.866, 5.996], [3.924, 1.382, 11.399], [2.261, 3.598, 6.068], [1.468, 7.076, 9.452], [8.988, 4.465, 5.841], [10.118, 4.717, 11.58], [7.295, 4.385, 11.677], [3.915, 2.424, 24.238], [9.306, 0.795, 20.902], [2.626, 4.177, 24.608], [8.161, 9.461, 20.557], [1.25, 4.176, 23.139], [0.128, 9.426, 22.842], [7.908, 5.919, 22.648], [7.902, 9.421, 22.647], [6.826, 4.135, 21.034], [3.912, 9.424, 24.239], [4.314, 9.522, 18.954], [5.381, 5.925, 22.841], [5.066, 7.674, 24.66], [6.742, 7.71, 21.006], [2.654, 9.424, 22.656], [5.622, 7.864, 19.13], [1.471, 2.378, 18.982], [0.243, 4.025, 18.835], [1.43, 4.131, 21.008], [7.872, 7.673, 24.6], [9.168, 4.336, 20.054], [3.963, 7.411, 20.258], [1.249, 7.677, 23.14], [9.432, 2.093, 18.664], [2.621, 0.674, 24.61], [8.107, 2.48, 20.489], [1.494, 7.785, 20.975], [3.918, 5.924, 24.236], [6.78, 0.683, 20.968], [6.501, 4.176, 23.134], [4.09, 2.106, 18.788], [10.312, 7.677, 24.664], [5.068, 4.175, 24.661], [2.624, 7.677, 24.612], [4.03, 0.688, 20.843], [1.627, 9.547, 18.956], [9.16, 9.424, 24.231], [2.658, 5.928, 22.655], [0.13, 2.426, 22.842], [5.376, 9.426, 22.844], [9.601, 9.578, 19.125], [9.162, 2.425, 24.232], [7.864, 5.87, 20.53], [5.464, 0.721, 19.233], [5.064, 0.675, 24.663], [2.946, 2.477, 20.43], [7.871, 0.677, 24.596], [10.311, 0.675, 24.66], [0.32, 7.882, 19.153], [5.92, 0.726, 17.156], [7.874, 4.177, 24.609], [9.227, 7.41, 20.289], [6.494, 0.676, 23.131], [7.904, 2.433, 22.648], [7.829, 1.32, 17.185], [0.133, 5.927, 22.847], [10.315, 4.174, 24.662], [6.919, 2.258, 18.917], [1.247, 0.676, 23.138], [9.162, 5.923, 24.234], [7.922, 2.675, 15.89], [10.293, 4.538, 17.08], [6.496, 7.676, 23.13], [1.533, 0.652, 21.015], [2.961, 9.448, 20.523], [10.379, 7.937, 17.184], [3.827, 4.365, 20.153], [2.656, 2.422, 22.657], [2.601, 5.852, 20.572], [5.378, 2.426, 22.843], [0.242, 0.702, 19.468], [6.882, 6.182, 18.826], [1.249, 5.953, 19.014], [2.775, 4.427, 12.86], [4.209, 6.407, 12.791], [7.835, 8.545, 13.092], [8.947, 10.308, 16.392], [9.413, 8.138, 14.872], [3.259, 9.739, 16.537], [6.884, 9.461, 19.034], [9.829, 1.441, 14.148], [1.651, 5.857, 15.471], [2.008, 3.58, 10.298], [5.42, 2.977, 14.593], [5.281, 4.185, 18.057], [5.094, 7.495, 17.256], [8.378, 6.039, 16.253]]}, "structure_after_r2SCAN": {"cell_angstrom": [10.5, 10.5, 30.0], "elements": "O O O O O O O O Si O Si O O O Si O Si O O Si O Si O O Si Si Si O O O Si O O O Si O Si O O O Si O O O O O O O O Si Si Si Si O Si O O O O Si O O Si O Si O Si O O O Si Si Hf O O Hf Hf O O O O Hf O O O O O Hf O Hf O O O O Hf O O Hf O Hf O Hf O O O O O O Hf O O O O Hf Hf Hf O Hf O O Hf O O O Hf O Hf O O O Hf Hf O O Hf O Hf O O O Hf O Hf O O O Ba Ba O O Ba O Ba Rb O Rb Ba O Ba", "tags": "001010101101101100101000000111100101010101101000101000101111001110101011212122221212212111121121211212122211222212112122112122122122112111121211111111111111111", "positions_angstrom": [[5.346, 7.885, 5.655], [6.791, 5.822, 6.056], [1.431, 9.838, 10.076], [0.037, 2.566, 6.871], [3.921, 8.077, 14.9], [3.437, 4.273, 8.29], [8.749, 5.034, 12.3], [1.665, 0.792, 5.903], [2.812, 9.203, 10.693], [7.619, 2.803, 11.674], [1.586, 2.216, 6.665], [7.295, 4.924, 10.102], [4.713, 5.67, 15.701], [2.336, 8.826, 7.402], [7.559, 10.085, 9.44], [10.182, 8.187, 11.119], [7.77, 0.373, 6.504], [4.191, 5.452, 6.032], [6.101, 4.893, 12.499], [1.474, 7.513, 7.878], [5.296, 1.701, 12.214], [8.383, 5.905, 6.325], [7.542, 0.557, 8.1], [5.347, 9.317, 7.852], [9.937, 8.491, 6.115], [5.214, 8.133, 8.966], [2.143, 9.734, 6.041], [0.388, 3.456, 12.205], [3.781, 10.299, 11.322], [3.91, 8.265, 9.875], [10.343, 9.8, 10.707], [5.153, 6.782, 8.051], [8.458, 3.424, 8.191], [2.63, 1.916, 12.184], [2.932, 2.97, 9.105], [1.024, 10.29, 15.589], [5.375, 6.476, 6.454], [6.502, 7.421, 14.807], [8.534, 5.994, 7.951], [2.249, 8.056, 11.728], [9.028, 3.075, 6.693], [7.469, 0.664, 13.275], [9.882, 4.756, 9.951], [8.937, 9.77, 6.205], [0.714, 5.949, 11.815], [9.098, 7.178, 5.579], [3.725, 9.862, 5.6], [1.899, 6.135, 7.098], [9.158, 9.854, 9.58], [8.52, 4.809, 9.061], [5.112, 7.248, 15.644], [2.922, 4.879, 6.859], [5.168, 9.394, 6.223], [10.449, 7.977, 7.57], [10.208, 9.458, 15.991], [0.84, 8.941, 5.336], [6.69, 8.604, 9.648], [10.095, 0.21, 11.939], [6.956, 0.433, 10.664], [2.037, 3.424, 11.933], [6.382, 10.398, 5.79], [2.355, 1.893, 8.052], [0.995, 7.279, 10.988], [4.058, 2.11, 9.927], [6.901, 1.377, 11.992], [8.192, 1.866, 5.996], [3.952, 1.41, 11.395], [2.261, 3.598, 6.068], [1.492, 7.094, 9.449], [8.988, 4.465, 5.841], [10.15, 4.754, 11.552], [7.326, 4.413, 11.679], [4.036, 2.858, 24.168], [9.416, 1.234, 20.83], [2.747, 4.612, 24.538], [8.266, 9.89, 20.492], [1.37, 4.61, 23.068], [0.248, 9.861, 22.771], [8.028, 6.354, 22.577], [8.023, 9.856, 22.577], [6.933, 4.56, 20.948], [4.033, 9.858, 24.168], [4.439, 9.933, 18.882], [5.501, 6.36, 22.77], [5.187, 8.109, 24.589], [6.846, 8.146, 20.922], [2.774, 9.859, 22.585], [5.742, 8.285, 19.059], [1.58, 2.8, 18.913], [0.358, 4.441, 18.785], [1.54, 4.556, 20.934], [7.992, 8.107, 24.529], [9.264, 4.76, 19.971], [4.081, 7.817, 20.168], [1.37, 8.111, 23.07], [9.532, 2.5, 18.588], [2.742, 1.109, 24.539], [8.204, 2.903, 20.409], [1.624, 8.214, 20.91], [4.038, 6.358, 24.166], [6.888, 1.115, 20.887], [6.622, 4.61, 23.063], [4.201, 2.542, 18.719], [10.433, 8.111, 24.593], [5.189, 4.609, 24.59], [2.744, 8.112, 24.541], [4.145, 1.111, 20.767], [1.751, 9.965, 18.885], [9.281, 9.858, 24.16], [2.778, 6.362, 22.584], [0.251, 2.861, 22.772], [5.497, 9.861, 22.773], [9.732, 9.976, 19.105], [9.283, 2.86, 24.161], [7.983, 6.296, 20.478], [5.56, 1.149, 19.166], [5.184, 1.11, 24.592], [3.046, 2.9, 20.365], [7.991, 1.112, 24.526], [10.431, 1.11, 24.59], [0.452, 8.3, 19.13], [6.006, 1.1, 17.066], [7.994, 4.612, 24.538], [9.356, 7.812, 20.253], [6.614, 1.111, 23.06], [8.025, 2.868, 22.577], [7.94, 1.64, 17.139], [0.254, 6.362, 22.777], [10.436, 4.608, 24.592], [7.02, 2.666, 18.819], [1.368, 1.11, 23.068], [9.283, 6.358, 24.163], [8.059, 2.872, 15.745], [10.394, 4.956, 17.04], [6.617, 8.11, 23.06], [1.649, 1.083, 20.938], [3.074, 9.876, 20.449], [10.513, 8.296, 17.155], [3.94, 4.781, 20.101], [2.776, 2.857, 22.586], [2.722, 6.273, 20.51], [5.498, 2.861, 22.772], [0.35, 1.123, 19.401], [7.025, 6.622, 18.755], [1.368, 6.368, 18.955], [2.807, 4.439, 12.84], [4.25, 6.434, 12.853], [7.94, 8.647, 13.043], [9.093, 10.63, 16.393], [9.551, 8.512, 14.836], [3.48, 10.117, 16.419], [7.016, 9.883, 18.946], [9.841, 1.592, 14.09], [1.718, 6.338, 15.523], [2.011, 3.587, 10.285], [5.476, 3.119, 14.661], [5.406, 4.624, 18.033], [5.203, 7.851, 17.177], [8.497, 6.517, 16.34]]}, "run_times": ["melt and quench of 2 cells with the learned potential PET-MAD, 64 runs (159 atoms): 1,761 to 6,635 s each on 4 vCPUs (AMD EPYC, Intel Xeon).", "r²SCAN relaxation, 123 runs (159 atoms): 126 to 4,817 s each on 16 vCPUs (AMD EPYC, Intel Xeon).", "HSE06 single point, 4 runs (159 atoms): 655 to 1,001 s each on 16 vCPUs (Intel Xeon)."]}